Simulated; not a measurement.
{"series": "A molecule breaks one of a surface atom's bonds (the proton's relay: none; the surface: Si(100)-(2×1), with one F on each dimer atom; the site: 1; the bond: to *Si (a back bond); the atom's end groups: F₂; the atom's bonds to the solid: 2; the earlier steps: 1 × F₂)", "what_changes": "the etchant", "about": "These values are gathered from the members' own records, and the series may have further members that aren't given here. A pair of members is compared in the methods that have both. The methods disagree on it if two put it in opposite orders, each by more than any stated margin, and it's otherwise too close to tell if one is within that margin. Signs are counted likewise. A percentage is null where the mean size is within the margin. Agreement between methods doesn't show that they're right.", "quantities": [{"quantity": "the reaction energy, in eV", "methods_and_checks": [{"for": ["F₂"], "about": "Plane-wave PAW DFT on slabs in the DFT code, with no zero-point terms. A learned potential proposed the structures, r²SCAN+rVV10 converged them, and any other method is a single point on those. Where 17 saddles from the same search were set against experiments, mostly for small molecules on silicon and metals, r²SCAN+rVV10's energy from the gas was off by 0.38 eV on average (70% of their mean size), and too low in 16. Against seven measured activation energies of eliminations from silanes, halodisilanes and germanes in the gas, r²SCAN+rVV10 with zero-point terms was off by 0.18 eV on average (8%), and missed our mark on the changes between like reactions (0.28 eV off, or about 100% of their mean size). On those molecules ωB97M-V (7%) and CCSD(T) (5%) met our marks. The highest step of one atom's removal didn't predict the measured activation energies of eight whole etches of Si and SiO₂, and missed our mark. Three of those, all by halogens or their atoms, had a stage for which no path to a stable product was found, and the other five were off by 0.8 eV on average (about 80%). RPBE has no dispersion term, so can put a state that dispersion binds, as it does a large adsorbed molecule, far too high. The methods' agreement is therefore also counted without it."}, {"for": ["HF"], "about": "Plane-wave PAW DFT on slabs in the DFT code, with no zero-point terms. A learned potential proposed the structures, r²SCAN+rVV10 converged them, and any other method is a single point on those. Where 17 saddles from the same search were set against experiments, mostly for small molecules on silicon and metals, r²SCAN+rVV10's energy from the gas was off by 0.38 eV on average (70% of their mean size), and too low in 16. Against seven measured activation energies of eliminations from silanes, halodisilanes and germanes in the gas, r²SCAN+rVV10 with zero-point terms was off by 0.18 eV on average (8%), and missed our mark on the changes between like reactions (0.28 eV off, or about 100% of their mean size). On those molecules ωB97M-V (7%) and CCSD(T) (5%) met our marks. The highest step of one atom's removal didn't predict the measured activation energies of eight whole etches of Si and SiO₂, and missed our mark. Three of those, all by halogens or their atoms, had a stage for which no path to a stable product was found, and the other five were off by 0.8 eV on average (about 80%). RPBE has no dispersion term, so can put a state that dispersion binds, as it does a large adsorbed molecule, far too high. The methods' agreement is therefore also counted without it. A value “on a cluster” is a hybrid's on the slab, corrected to the named method on a cluster that is cut from it, and so isn't independent of that hybrid's."}], "members": [{"member": "F₂", "note": "Its own record lists a doubt. A search for the etchant's first reaction there has a record of its own. It's to the lowest product found. The first search's product gives -7.54 eV in r²SCAN+rVV10.", "r²SCAN+rVV10": -7.9, "HSE06-D3(BJ)": -7.57, "rev-vdW-DF2": -7.42, "RPBE": -6.73, "ωB97M-V": -8.0}, {"member": "HF", "r²SCAN+rVV10": -1.34, "CCSD(T) on a cluster": -1.31, "HSE06-D3(BJ)": -1.08, "rev-vdW-DF2": -1.15, "RPBE": -0.76, "ωB97M-V": -1.36}], "agreement": {"margin": 0.03, "all methods but RPBE and CCSD(T) on a cluster": {"on_each_member's_sign": {"agree": 2, "disagree": 0}, "on_each_pair's_order": {"agree": 1, "disagree": 0}}, "all methods": {"on_each_member's_sign": {"agree": 2, "disagree": 0}, "on_each_pair's_order": {"agree": 1, "disagree": 0}}, "HSE06-D3(BJ) against r²SCAN+rVV10": {"on_each_member's_sign": {"agree": 2, "disagree": 0}, "on_each_pair's_order": {"agree": 1, "disagree": 0}, "mean_difference": 0.295, "mean_absolute_difference_as_percent_of_the_mean_size": 6.4, "mean_absolute_difference_in_changes_between_members_as_percent_of_their_mean_size": 1.1}, "rev-vdW-DF2 against r²SCAN+rVV10": {"on_each_member's_sign": {"agree": 2, "disagree": 0}, "on_each_pair's_order": {"agree": 1, "disagree": 0}, "mean_difference": 0.335, "mean_absolute_difference_as_percent_of_the_mean_size": 7.3, "mean_absolute_difference_in_changes_between_members_as_percent_of_their_mean_size": 4.4}, "ωB97M-V against r²SCAN+rVV10": {"on_each_member's_sign": {"agree": 2, "disagree": 0}, "on_each_pair's_order": {"agree": 1, "disagree": 0}, "mean_difference": -0.06, "mean_absolute_difference_as_percent_of_the_mean_size": 1.3, "mean_absolute_difference_in_changes_between_members_as_percent_of_their_mean_size": 1.2}, "RPBE against r²SCAN+rVV10": {"on_each_member's_sign": {"agree": 2, "disagree": 0}, "on_each_pair's_order": {"agree": 1, "disagree": 0}, "mean_difference": 0.875, "mean_absolute_difference_as_percent_of_the_mean_size": 18.9, "mean_absolute_difference_in_changes_between_members_as_percent_of_their_mean_size": 9.0}}}]}